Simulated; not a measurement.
{"formula": "NbRhPd2", "space_group": "P4/mmm", "property": "electric field gradients and quadrupole couplings", "method": {"name": "r²SCAN", "program": "our DFT code", "known_error": "In our tests on 74 crystals, 83 quadrupole couplings of various elements lay typically 10% from the measured ones, and within 25% four times in five, though small ones can be far off."}, "notes": ["The gradients are for atoms at rest. Vzz is the tensor's principal value of largest size. A coupling is the size of eQVzz/h, for the isotope's tabulated quadrupole moment Q (Stone, IAEA, INDC(NDS)-0833, 2021).", "The gradient at Pd is what is left of large parts that cancel. In our repeats of gradients over 0.3 × 10²¹ V/m² that passed our other checks, our DFT code's and VASP's sizes differed by over a quarter at 3 of 36 sites of Pd and 12 of 55 of Pt."], "caution": "Some of these results are doubtful; see the notes after them.", "structure": {"cell": {"a": 3.843, "c": 4.061}, "sites": [["Nb", "1a", 0, 0, 0], ["Rh", "1c", 0.5, 0.5, 0], ["Pd", "2e", 0, 0.5, 0.5]], "relaxed_in": "r²SCAN", "starting_structure": "a calculated one from the Alexandria database"}, "values": {"sites": {"Nb": {"Vzz_1e21_V_per_m2": 1.07, "asymmetry": 0.0, "Vzz_axis": "along c", "isotope": "93Nb", "quadrupole_coupling_size_MHz": 8.3, "highest_NQR_line_MHz": 1.38}, "Rh": {"Vzz_1e21_V_per_m2": -7.25, "asymmetry": 0.0}, "Pd": {"Vzz_1e21_V_per_m2": -7.02, "asymmetry": 0.32, "isotope": "105Pd", "quadrupole_coupling_size_MHz": 112, "highest_NQR_line_MHz": 33.0}}}, "ground_state": {"method": "r²SCAN", "program": "our DFT code", "energy_above_hull_meV_per_atom": 44, "magnetic_order": "none"}, "notes_on_the_results": {"notes": ["By Löwdin's projections, Nb's d orbitals hold 4.04 electrons, and dxy + dx²−y² − (dxz + dyz)/2 − dz² is +0.08, with z along the axis of Vzz. These counts move charge from anions to cations, so they compare only between sites with like neighbours, and to about 0.03 electron. A positive imbalance makes Vzz more positive, but uneven p orbitals, which aren't counted, often outweigh it.", "At Rh and Pd, a coarser mesh of k-points may change the gradient by up to a quarter, or by 0.04 × 10²¹ V/m² where it is small."]}, "run_times": {"this_property": ["Our DFT code, r²SCAN single point with electric field gradients (4 atoms, 16,758 k-points): 16 s on 16 vCPUs (AMD EPYC).", "Our DFT code, r²SCAN single point with electric field gradients (4 atoms, 6,300 k-points): 23 s on 4 vCPUs (AMD EPYC).", "Our DFT code, r²SCAN single point (4 atoms, 3,528 k-points): 21 s on 4 vCPUs (AMD EPYC).", "Together these used 7.2 vCPU-minutes."]}}